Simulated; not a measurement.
{"series": "Ions by the loss of OMe from Ti(OMe)2X, in the gas", "what_changes": "the ligand X", "about": "These values are gathered from the members' own records, and the series may have further members that aren't given here. A pair of members is compared in the methods that have both. The methods disagree on it if two put it in opposite orders, each by more than any stated margin, and it's otherwise too close to tell if one is within that margin. Signs are counted likewise. A percentage is null where the mean size is within the margin. Agreement between methods doesn't show that they're right.", "quantities": [{"quantity": "the threshold at 0 K of dissociative attachment, with the electron on what is lost, in eV", "methods_and_checks": ["A threshold is the least energy that an electron has to bring for the parts at rest, with no barrier or resonance calculated, and a negative one means that the step gives out energy. Single points in PySCF, in a triple-zeta basis with diffuse functions (quadruple zeta for CCSD(T)), on ωB97X-D3(BJ) structures, with a shared spin–orbit shift and, unless the value is vertical, zero-point energy. A member may never have been made. Each ion has the lowest form that any start reached. Other isomers weren't searched for, and may lie lower. Thresholds of attachment aren't checked against measurements."], "members": [{"member": "e⁻ + TiCp(OMe)2 → TiCp(OMe) + OCH3⁻ (X = Cp)", "ωB97M-V": 2.87, "PBE0-D3(BJ)": 2.87, "r²SCAN-D4": 2.99, "B2GP-PLYP-D3(BJ)": 2.98}, {"member": "e⁻ + Ti(C5Me5)(OMe)2 → Ti(C5Me5)(OMe) + OCH3⁻ (X = C5Me5, pentamethylcyclopentadienyl)", "ωB97M-V": 2.99, "PBE0-D3(BJ)": 2.95, "r²SCAN-D4": 3.06, "B2GP-PLYP-D3(BJ)": 3.08}, {"member": "e⁻ + TiCl(OMe)2 → TiCl(OMe) + OCH3⁻ (X = Cl)", "ωB97M-V": 3.04, "PBE0-D3(BJ)": 3.05, "r²SCAN-D4": 3.17, "B2GP-PLYP-D3(BJ)": 3.15, "CCSD(T)": 3.28}, {"member": "e⁻ + Ti(OMe)3 → Ti(OMe)2 + OCH3⁻ (X = OMe, methoxo)", "ωB97M-V": 3.08, "PBE0-D3(BJ)": 3.07, "r²SCAN-D4": 3.17, "B2GP-PLYP-D3(BJ)": 3.15, "CCSD(T)": 3.29}], "agreement": {"margin": 0.05, "all methods": {"on_each_member's_sign": {"agree": 4, "disagree": 0}, "on_each_pair's_order": {"agree": 4, "disagree": 0, "too_close_to_tell": 2}}, "PBE0-D3(BJ) against ωB97M-V": {"on_each_member's_sign": {"agree": 4, "disagree": 0}, "on_each_pair's_order": {"agree": 4, "disagree": 0, "too_close_to_tell": 2}, "mean_difference": -0.01, "mean_absolute_difference_as_percent_of_the_mean_size": 0.5, "mean_absolute_difference_in_changes_between_members_as_percent_of_their_mean_size": 23.5}, "r²SCAN-D4 against ωB97M-V": {"on_each_member's_sign": {"agree": 4, "disagree": 0}, "on_each_pair's_order": {"agree": 4, "disagree": 0, "too_close_to_tell": 2}, "mean_difference": 0.102, "mean_absolute_difference_as_percent_of_the_mean_size": 3.4, "mean_absolute_difference_in_changes_between_members_as_percent_of_their_mean_size": 30.9}, "B2GP-PLYP-D3(BJ) against ωB97M-V": {"on_each_member's_sign": {"agree": 4, "disagree": 0}, "on_each_pair's_order": {"agree": 4, "disagree": 0, "too_close_to_tell": 2}, "mean_difference": 0.095, "mean_absolute_difference_as_percent_of_the_mean_size": 3.2, "mean_absolute_difference_in_changes_between_members_as_percent_of_their_mean_size": 20.6}, "CCSD(T) against ωB97M-V": {"on_each_member's_sign": {"agree": 2, "disagree": 0}, "on_each_pair's_order": {"agree": 0, "disagree": 0, "too_close_to_tell": 1}, "mean_difference": 0.225, "mean_absolute_difference_as_percent_of_the_mean_size": 7.4, "mean_absolute_difference_in_changes_between_members_as_percent_of_their_mean_size": null}}}, {"quantity": "the threshold at 0 K of dissociative ionisation, in eV", "methods_and_checks": ["A threshold is the least energy that an electron has to bring for the parts at rest, with no barrier or resonance calculated, and a negative one means that the step gives out energy. Single points in PySCF, in a triple-zeta basis with diffuse functions (quadruple zeta for CCSD(T)), on ωB97X-D3(BJ) structures, with a shared spin–orbit shift and, unless the value is vertical, zero-point energy. A member may never have been made. Each ion has the lowest form that any start reached. Other isomers weren't searched for, and may lie lower. The check that follows covers only the members that are marked as within it. On 16 measured thresholds of dissociative ionisation (of halomethanes, three hydrides and three carbonyls), ωB97M-V is off by a mean of 0.25 eV (2.1%), which passes the limit of 3% that was set beforehand, as do its trends."], "members": [{"member": "e⁻ + TiCp(OMe)2 → TiCp(OMe)⁺ + OCH3 + 2 e⁻ (X = Cp)", "ωB97M-V": 10.28, "PBE0-D3(BJ)": 10.18, "r²SCAN-D4": 10.34, "B2GP-PLYP-D3(BJ)": 10.38}, {"member": "e⁻ + Ti(C5Me5)(OMe)2 → Ti(C5Me5)(OMe)⁺ + OCH3 + 2 e⁻ (X = C5Me5, pentamethylcyclopentadienyl)", "ωB97M-V": 9.93, "PBE0-D3(BJ)": 9.76, "r²SCAN-D4": 9.93, "B2GP-PLYP-D3(BJ)": 10.0}, {"member": "e⁻ + TiCl(OMe)2 → TiCl(OMe)⁺ + OCH3 + 2 e⁻ (X = Cl)", "note": "ωB97M-V is 0.35 eV from CCSD(T) for this value, so the main value is unsure.", "ωB97M-V": 11.65, "PBE0-D3(BJ)": 11.56, "r²SCAN-D4": 11.62, "B2GP-PLYP-D3(BJ)": 11.76, "CCSD(T)": 12.0}, {"member": "e⁻ + Ti(OMe)3 → Ti(OMe)2⁺ + OCH3 + 2 e⁻ (X = OMe, methoxo)", "ωB97M-V": 10.89, "PBE0-D3(BJ)": 10.82, "r²SCAN-D4": 10.89, "B2GP-PLYP-D3(BJ)": 10.98, "CCSD(T)": 11.21}], "agreement": {"margin": 0.05, "all methods": {"on_each_member's_sign": {"agree": 4, "disagree": 0}, "on_each_pair's_order": {"agree": 6, "disagree": 0}}, "PBE0-D3(BJ) against ωB97M-V": {"on_each_member's_sign": {"agree": 4, "disagree": 0}, "on_each_pair's_order": {"agree": 6, "disagree": 0}, "mean_difference": -0.107, "mean_absolute_difference_as_percent_of_the_mean_size": 1.0, "mean_absolute_difference_in_changes_between_members_as_percent_of_their_mean_size": 5.4}, "r²SCAN-D4 against ωB97M-V": {"on_each_member's_sign": {"agree": 4, "disagree": 0}, "on_each_pair's_order": {"agree": 6, "disagree": 0}, "mean_difference": 0.0075, "mean_absolute_difference_as_percent_of_the_mean_size": 0.2, "mean_absolute_difference_in_changes_between_members_as_percent_of_their_mean_size": 4.7}, "B2GP-PLYP-D3(BJ) against ωB97M-V": {"on_each_member's_sign": {"agree": 4, "disagree": 0}, "on_each_pair's_order": {"agree": 6, "disagree": 0}, "mean_difference": 0.0925, "mean_absolute_difference_as_percent_of_the_mean_size": 0.9, "mean_absolute_difference_in_changes_between_members_as_percent_of_their_mean_size": 2.3}, "CCSD(T) against ωB97M-V": {"on_each_member's_sign": {"agree": 2, "disagree": 0}, "on_each_pair's_order": {"agree": 1, "disagree": 0}, "mean_difference": 0.335, "mean_absolute_difference_as_percent_of_the_mean_size": 3.0, "mean_absolute_difference_in_changes_between_members_as_percent_of_their_mean_size": 3.9}}}, {"quantity": "the threshold at 0 K of dissociative attachment, with the electron on what remains, in eV", "methods_and_checks": ["A threshold is the least energy that an electron has to bring for the parts at rest, with no barrier or resonance calculated, and a negative one means that the step gives out energy. Single points in PySCF, in a triple-zeta basis with diffuse functions (quadruple zeta for CCSD(T)), on ωB97X-D3(BJ) structures, with a shared spin–orbit shift and, unless the value is vertical, zero-point energy. A member may never have been made. Each ion has the lowest form that any start reached. Other isomers weren't searched for, and may lie lower. Thresholds of attachment aren't checked against measurements."], "members": [{"member": "e⁻ + Ti(C5Me5)(OMe)2 → Ti(C5Me5)(OMe)⁻ + OCH3 (X = C5Me5, pentamethylcyclopentadienyl)", "note": "The methods disagree on the spin of Ti(C5Me5)(OMe)⁻: the quartet is lower in PBE0-D3(BJ) and r²SCAN-D4, by up to 0.07 eV. The relaxed Ti(C5Me5)(OMe)⁻ is taken as the doublet in every method. In the reference determinant of B2GP-PLYP-D3(BJ), Ti(C5Me5)(OMe)⁻ is a mixture of spins (⟨S²⟩ is 1.65, against 0.75 for a pure doublet), which makes B2GP-PLYP-D3(BJ) less sure. Its own record has more doubts.", "ωB97M-V": 4.32, "PBE0-D3(BJ)": 4.25, "r²SCAN-D4": 4.31, "B2GP-PLYP-D3(BJ)": 4.66}, {"member": "e⁻ + TiCl(OMe)2 → TiCl(OMe)⁻ + OCH3 (X = Cl)", "note": "ωB97M-V is 0.35 eV from CCSD(T) for this value, so the main value is unsure. In the reference determinant of B2GP-PLYP-D3(BJ), TiCl(OMe)⁻ is a mixture of spins (⟨S²⟩ is 0.99, against 0.75 for a pure doublet), which makes B2GP-PLYP-D3(BJ) less sure.", "ωB97M-V": 3.55, "PBE0-D3(BJ)": 3.73, "r²SCAN-D4": 3.86, "B2GP-PLYP-D3(BJ)": 3.9, "CCSD(T)": 3.9}, {"member": "e⁻ + Ti(OMe)3 → Ti(OMe)2⁻ + OCH3 (X = OMe, methoxo)", "note": "In the reference determinant of B2GP-PLYP-D3(BJ), Ti(OMe)2⁻ is a mixture of spins (⟨S²⟩ is 1.08, against 0.75 for a pure doublet), which makes B2GP-PLYP-D3(BJ) less sure.", "ωB97M-V": 3.96, "PBE0-D3(BJ)": 4.05, "r²SCAN-D4": 4.21, "B2GP-PLYP-D3(BJ)": 4.25, "CCSD(T)": 4.26}], "agreement": {"margin": 0.05, "all methods": {"on_each_member's_sign": {"agree": 3, "disagree": 0}, "on_each_pair's_order": {"agree": 3, "disagree": 0}}, "PBE0-D3(BJ) against ωB97M-V": {"on_each_member's_sign": {"agree": 3, "disagree": 0}, "on_each_pair's_order": {"agree": 3, "disagree": 0}, "mean_difference": 0.0667, "mean_absolute_difference_as_percent_of_the_mean_size": 2.9, "mean_absolute_difference_in_changes_between_members_as_percent_of_their_mean_size": 32.5}, "r²SCAN-D4 against ωB97M-V": {"on_each_member's_sign": {"agree": 3, "disagree": 0}, "on_each_pair's_order": {"agree": 3, "disagree": 0}, "mean_difference": 0.183, "mean_absolute_difference_as_percent_of_the_mean_size": 4.8, "mean_absolute_difference_in_changes_between_members_as_percent_of_their_mean_size": 41.6}, "B2GP-PLYP-D3(BJ) against ωB97M-V": {"on_each_member's_sign": {"agree": 3, "disagree": 0}, "on_each_pair's_order": {"agree": 3, "disagree": 0}, "mean_difference": 0.327, "mean_absolute_difference_as_percent_of_the_mean_size": 8.3, "mean_absolute_difference_in_changes_between_members_as_percent_of_their_mean_size": 7.8}, "CCSD(T) against ωB97M-V": {"on_each_member's_sign": {"agree": 2, "disagree": 0}, "on_each_pair's_order": {"agree": 1, "disagree": 0}, "mean_difference": 0.325, "mean_absolute_difference_as_percent_of_the_mean_size": 8.7, "mean_absolute_difference_in_changes_between_members_as_percent_of_their_mean_size": 12.2}}}]}